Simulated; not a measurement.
{"material": "amorphous W₅₇Si₃₁Nb₁₂", "nominal_atomic_percent": {"Nb": 12.0, "Si": 31.0, "W": 57.0}, "how_its_cells_were_made": "The learned potential PET-MAD-S 1.6 cooled 6 melts of about 100 atoms (starting temperature 3000 to 3500 K) at 33 to 38 K/ps, with its pressure corrected to DFT's, to 45% of their starting temperature, and then to 300 K in a few ps. VASP, in r²SCAN at one k-point, without spin, then relaxed each glass's atoms and volume at 0 K. So fast a quench leaves more disorder than a real glass has, and the composition may really crystallise or unmix.", "cell": "Number 3 of 6. One cell's values scatter about the glass's.", "atoms_in_the_cell": {"Nb": 12, "Si": 31, "W": 57}, "structure": {"method": "A learned potential's quench, relaxed in r²SCAN by VASP.", "cubic_cell_side_angstrom": 11.549, "positions_angstrom": {"Nb": [[9.93, 11.0, 8.68], [5.85, 7.33, 5.25], [1.26, 3.1, 0.74], [10.61, 5.2, 4.7], [3.64, 1.6, 1.22], [2.67, 6.97, 9.52], [0.11, 0.64, 6.12], [3.28, 4.48, 2.3], [7.5, 0.08, 4.07], [6.75, 9.51, 8.32], [3.92, 9.51, 7.84], [9.75, 7.35, 0.33]], "Si": [[5.92, 9.82, 5.09], [4.92, 2.68, 3.28], [7.31, 0.39, 8.78], [9.04, 9.65, 0.97], [7.71, 5.48, 0.35], [1.45, 0.26, 0.27], [10.19, 7.19, 3.09], [4.1, 1.32, 8.2], [10.33, 2.51, 1.78], [11.51, 6.93, 9.75], [2.28, 5.11, 7.55], [10.75, 3.3, 10.84], [9.76, 7.41, 5.78], [1.72, 9.68, 6.48], [7.01, 10.45, 1.79], [0.1, 5.53, 0.04], [8.77, 3.08, 6.66], [7.46, 7.32, 7.2], [2.44, 5.66, 0.12], [4.24, 5.33, 5.99], [10.06, 10.92, 4.3], [8.12, 4.81, 4.89], [0.33, 2.93, 5.23], [4.98, 8.44, 10.21], [0.65, 3.78, 3.08], [8.48, 9.22, 10.28], [3.86, 3.65, 11.18], [5.02, 11.01, 9.65], [1.95, 8.47, 2.73], [5.39, 6.33, 1.97], [11.51, 1.81, 8.81]], "W": [[10.82, 9.58, 6.45], [6.43, 1.26, 1.67], [4.66, 0.2, 3.7], [5.62, 1.8, 10.46], [3.69, 7.87, 0.91], [7.97, 0.03, 11.09], [6.87, 2.42, 5.07], [3.5, 6.76, 3.79], [5.86, 0.19, 6.56], [2.0, 2.59, 7.22], [2.76, 9.97, 10.57], [11.1, 9.36, 2.3], [0.99, 6.17, 2.33], [0.54, 0.96, 2.61], [1.14, 8.2, 0.21], [2.46, 1.9, 10.06], [5.0, 5.91, 10.98], [7.35, 6.96, 9.77], [2.88, 7.35, 6.54], [0.92, 8.99, 8.75], [10.71, 0.94, 11.22], [6.54, 4.84, 6.81], [10.99, 9.86, 10.78], [7.81, 6.28, 2.72], [5.79, 4.9, 3.99], [9.69, 2.02, 4.43], [5.89, 3.8, 1.13], [8.2, 8.95, 3.37], [4.37, 2.79, 5.9], [8.33, 2.76, 0.11], [1.15, 4.43, 9.62], [6.48, 2.44, 7.8], [9.24, 0.33, 1.99], [8.72, 0.54, 6.56], [8.97, 2.32, 9.11], [0.73, 7.65, 4.78], [9.52, 5.18, 10.05], [2.82, 10.64, 2.04], [3.15, 0.2, 6.04], [8.01, 3.24, 2.73], [9.08, 5.48, 7.44], [4.2, 3.9, 8.69], [6.81, 4.29, 9.77], [5.12, 6.73, 8.15], [1.09, 10.51, 4.16], [2.47, 2.02, 4.03], [0.27, 6.63, 7.21], [6.81, 8.1, 0.62], [8.24, 9.49, 5.98], [9.98, 4.9, 1.62], [1.92, 4.87, 5.08], [9.63, 8.01, 8.48], [3.45, 9.28, 4.72], [11.17, 3.96, 7.43], [4.95, 10.57, 0.55], [5.3, 8.89, 2.83], [1.59, 11.49, 8.38]]}}, "density": {"method": "The volume that VASP's r²SCAN gave after the learned potential's quench.", "known_error": "Against 31 measured amorphous metals it was 3% high on average, and its root-mean-square error in a change was 9%.", "g_per_cm3": 13.4}, "resistivity": {"method": "Calculated by the Kubo–Greenwood formula, in r²SCAN without spin, by our plane-wave PAW DFT code, at 500 eV on a shifted 3×3×3 mesh. The formula's delta function is broadened to a half-width of 0.1 eV at 1/e of its height. The conductivity is averaged over the axes. The structure is VASP's relaxed one, with no thermal motion, so the temperature enters only by the Fermi function. Spin–orbit coupling, localisation beyond the cell, and a real sample's impurities, voids and surfaces are left out.", "known_error": "It narrowly missed our bar on 93 measured amorphous metals with under 40% of Mn, Fe and Co. It was about 10% low on average, and the root-mean-square error of the logarithm was 26% (32% among films), against 53% for one constant. By a split made afterwards, the 71 that are based on transition metals give 21% against 28%, with 83% of clearly different pairs in the right order, where our bar is 85%. All ten that measure over 300 µΩ cm came out at 0.4 to 0.7 of that. Only one of the 93 held nitrogen, and none was a boride or phosphide of an early transition metal.", "at_300_k_microohm_cm": 171.0, "at_other_broadenings_microohm_cm": {"0.05 eV": 196.0, "0.2 eV": 167.0, "0.4 eV": 160.0}, "notes_on_the_results": {"cautions": ["Among the checked alloys that were calculated at 100 to 200 µΩ cm, one constant did as well as this method (22%), so a small difference from another such alloy may not be real."]}}, "density_of_states": {"method": "Our sums over the same levels, in r²SCAN without spin, by our plane-wave PAW DFT code, each broadened by exp(−x²/s²) with s = 0.15 eV, and counting both spins.", "known_error": "It wasn't checked against measurements. A measured Sommerfeld coefficient is larger than the bare one, by the electrons' coupling to vibrations and spins.", "at_the_fermi_level_per_ev_and_atom": 0.52}, "run_times": ["r²SCAN ground state and Kubo–Greenwood sums in our DFT code (100 atoms): 180 s on 16 vCPUs (AMD EPYC)."]}